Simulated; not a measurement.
{"formula": "Hf4IrSi", "space_group": "P4/mcc", "property": "orbital make-up of the electronic states", "method": {"name": "r²SCAN, with Löwdin's projections of the states", "program": "our DFT code", "known_error": "In our tests on 61 crystals, our DFT code and VASP agreed within 0.05 eV on a centre and 1 point on a share nine times in ten, but another choice of orbitals often changes a share by 10 to 60% of itself, and typically moves a centre by 0.1 eV, or by 0.3 for an early metal's d and 0.7 for a metal's p."}, "notes": ["Our DFT code projects the states on free atoms' orbitals, made orthogonal by Löwdin's method, and our own script averages over energy, so counts and shares are approximate.", "A shell's centre is the mean energy of the middle 80% of its filled states, over all its element's atoms, and its marks are the means around their 10% and 90% points. Its count includes its share of the bonds, so a formally empty shell has one too.", "Energies are from the Fermi level, and states are counted down to −12 eV, or −17 for Hf 5d and Si 3p. A shell may have gaps between its marks, so its centre is a mean and needn't be a level. Weight in a distant band can pull a mark far out, and the centre too.", "Densities of states are of both spins, and are converged to about 5%, except beside narrow peaks and in dips. Those at the Fermi level are averaged over about 0.1 eV, so beside a steep edge they take in its tail.", "The rest of the states lies in shells that aren't named, such as most elements' outer s, or in no orbital, as between the atoms. Most metals' empty p shells aren't projected on, so their neighbours' counts and shares take in part of that weight.", "These states are calculated without spin–orbit coupling, which would split Hf 5d and Ir 5d."], "structure": {"cell": {"a": 6.499, "c": 5.457}, "sites": [["Hf", "8m", 0.1616, 0.3353, 0], ["Ir", "2a", 0, 0, 0.25], ["Si", "2c", 0.5, 0.5, 0.25]], "relaxed_in": "r²SCAN", "starting_structure": "a calculated one from the Alexandria database"}, "values": {"filled_shells": {"Hf 5d": {"electrons_per_atom": 3.0, "centre_eV": -1.9, "lower_mark_eV": -5.0, "upper_mark_eV": -0.2}, "Ir 5d": {"electrons_per_atom": 7.9, "centre_eV": -3.44, "lower_mark_eV": -4.9, "upper_mark_eV": -1.4}, "Si 3p": {"electrons_per_atom": 3.0, "centre_eV": -3.19, "lower_mark_eV": -6.5, "upper_mark_eV": -1.1}}, "states_at_the_fermi_level_per_eV_per_atom": 1.09, "mean_states_per_eV_per_atom_in_ranges_from_the_fermi_level": {"−1.5 to 0 eV": 0.91, "−0.3 to 0 eV": 1.16, "0 to 0.3 eV": 0.77, "0 to 1.5 eV": 0.67}, "shares_at_the_fermi_level_percent": {"Hf 5d": 79, "Ir 5d": 7, "Si 3p": 3, "the rest": 11}, "states_at_the_fermi_level_per_eV_per_atom_of_its_element": {"Hf 5d": 1.29, "Ir 5d": 0.49, "Si 3p": 0.18}}, "ground_state": {"method": "r²SCAN", "program": "our DFT code", "energy_above_hull_meV_per_atom": 94, "magnetic_order": "none"}, "notes_on_the_results": {"notes": ["Within 1.5 eV of the Fermi level the density of states, per eV and atom and averaged over about 0.1 eV, is highest (1.21) at −0.05 eV. It stays above half of that from −1.08 to +0.47 eV. Within 1.5 eV of the Fermi level it is lowest (0.52) at +0.95 eV."]}, "run_times": {"this_property": ["Our DFT code, r²SCAN single point with density of states (12 atoms, 252 k-points, 1,200-point k-mesh for the density of states): 21 s on 16 vCPUs (AMD EPYC)."]}}